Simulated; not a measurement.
{"formula": "GaNbVO6", "space_group": "P4_2nm", "property": "relaxed structure and formation energy", "method": {"name": "r²SCAN+U (U = 1 eV on V)", "program": "dft", "known_error": "On oxides and halides with a U in our tests, it missed measured formation enthalpies by 0.03 eV per atom and volumes by 1% on average. Its competing phases and elements may have used any of our builds. Put on one zero, their energies agreed within 0.13 meV per atom in nine of ten, but about one magnetic run in fifty ended in another state."}, "notes": ["A learned potential took the relaxation's first steps, and DFT finished it. No distortion of lower symmetry was looked for, except any that an order of spins or orbitals brings, so the crystal may be unstable against one.", "The hull is built from a list of measured and predicted phases of these elements, in the same method. Most of those were relaxed by a learned potential and then loosely by DFT, which in a few left the potential's cell as it was.", "The energies of the metals with a U, and of O₂, F₂ and Cl₂, each have a shift that is fitted to measured formation enthalpies.", "A label such as O1 counts that element's sites, in the structure's order.", "Our list of phases has no other structure of this formula, so none was compared.", "Its gap is called direct or indirect in the zone of the magnetic cell, which is twice as large as the crystal's primitive cell and folds its bands.", "In our tests on six oxides and oxyhalides of Ti or V with one d electron, the gap in r²SCAN with a U was 0.1 to 0.7 eV too narrow in three, but about 0.8 too wide in the three whose measured gaps are only 0.1 to 0.2 eV.", "r²SCAN+U can choose the wrong magnetic order, or give one to a crystal that really has none.", "A U can give moments to a compound with one d electron that really has none, as it does the metal SrVO₃, and VO₂, whose ions really pair."], "caution": "Some of these results are doubtful; see the notes after them.", "structure": {"cell": {"a": 4.574, "c": 9.017}, "sites": [["Ga", "2a", 0, 0, 0], ["Nb", "2a", 0, 0, 0.3384], ["V", "2a", 0, 0, 0.6692], ["O", "4c", 0.194, 0.194, 0.8304], ["O", "4c", 0.1981, 0.1981, 0.4992], ["O", "4c", 0.2065, 0.2065, 0.1662]], "relaxed_in": "r²SCAN+U (U = 1 eV on V)", "before_relaxation": {"source": "a calculated one from the Alexandria database", "space_group": "P4_2nm", "cell": {"a": 4.65, "c": 9.143}, "sites": [["Ga", "2a", 0, 0, 0], ["Nb", "2a", 0, 0, 0.3381], ["V", "2a", 0, 0, 0.6693], ["O", "4c", 0.1933, 0.1933, 0.8309], ["O", "4c", 0.1976, 0.1976, 0.4995], ["O", "4c", 0.2053, 0.2053, 0.1666]]}}, "values": {"formation_energy_eV_per_atom": -2.567, "energy_above_hull_meV_per_atom": 31, "band_gap_eV": 1.47, "gap_is_direct": false, "least_direct_gap_eV": 1.49, "density_g_per_cm3": 5.45, "volume_Å3_per_atom": 10.48, "magnetic_order": "antiferromagnetic", "kind_of_order_is_decided_in_this_method": true, "net_moment_μB_per_formula_unit": 0.0, "dimensions_of_bonding": 3, "is_polar": true, "nearest_neighbours_Å": {"V–O": 1.9, "Nb–O": 1.93, "Ga–O": 1.95}, "neighbours": {"Ga": "6 O (2 at 1.95, 2 at 1.98 and 2 at 2.01 Å) [GaO₆ octahedron, angles 79 to 99°]", "Nb": "6 O (2 at 1.93, 2 at 1.98 and 2 at 2.05 Å) [NbO₆ octahedron, angles 81 to 98°]", "V": "6 O (2 at 1.90, 2 at 1.92 and 2 at 2.00 Å) [VO₆ octahedron, angles 80 to 99°]", "O1": "1 V at 1.92 Å, 1 Ga at 1.98 Å and 1 Nb at 1.98 Å", "O2": "1 Nb at 1.93 Å, 1 Ga at 1.95 Å and 1 V at 2.00 Å", "O3": "1 V at 1.90 Å, 1 Ga at 2.01 Å and 1 Nb at 2.05 Å"}, "shortest_distances_of_other_pairs_Å": {"Nb–V": 2.98, "Ga–V": 2.98, "Ga–Nb": 3.05}, "lowest_mixture_of_other_formulas": [{"formula": "GaNbO4", "space_group": "C2/m", "share_of_atoms": 0.667, "formation_energy_eV_per_atom": -2.664, "structure_is_from": "the Materials Project"}, {"formula": "VO2", "space_group": "P2_1/c", "share_of_atoms": 0.333, "formation_energy_eV_per_atom": -2.465, "structure_is_from": "our own calculations"}], "energy_above_that_mixture_meV_per_atom": 31}, "notes_on_the_results": {"notes": ["Through its 6 O, Ga shares edges with 1 Nb and 1 V, and corners with 4 Nb and 4 V. Through its 6 O, Nb shares edges with 1 Ga and 1 V, and corners with 4 Ga and 4 V. Through its 6 O, V shares edges with 1 Ga and 1 Nb, and corners with 4 Ga and 4 Nb.", "The formation energy is relative to α-Ga, bcc Nb, V's fitted energy and O₂'s fitted energy.", "Occupations of the d shells' natural orbitals, out of 1 for each spin, with U = 1 eV on V: V, majority 0.98, 0.35, 0.30, 0.23, 0.21 and minority 0.31, 0.29, 0.18, 0.17, 0.09.", "The electrons with a U may settle in several states, and this is the lowest that a search found in this cell."]}, "run_times": {"relaxation_and_ground_state": ["The learned potential PET-OMat, first guess at the structure, which DFT may not use (18 atoms): 7 s on 4 vCPUs (AMD EPYC).", "r²SCAN+U single point, 12 runs: from 9 s (18 atoms, 75 k-points, light settings) to 36 s (36 atoms, 32 k-points, spin-polarised, light settings) on 4 vCPUs (AMD EPYC), summing to 4.5 min.", "r²SCAN+U single point, 5 runs (spin-polarised): from 15 s (36 atoms, 32 k-points, light settings) to 25 s (36 atoms, 100 k-points) on 16 vCPUs (AMD EPYC), summing to 1.7 min.", "r²SCAN+U search for the lowest filling of the orbitals, 2 runs (spin-polarised, light settings): 23 s (36 atoms, 9 k-points) and 51 s (18 atoms, 18 k-points) on 4 vCPUs (AMD EPYC).", "r²SCAN+U relaxation (18 atoms, 75 k-points, spin-polarised, 7 steps): 20 s on 16 vCPUs (AMD EPYC).", "r²SCAN+U single point with band energies, 3 runs (36 atoms, 100 k-points, spin-polarised): from 32 s (bands at 7 k-points) to 74 s (bands at 40 k-points) on 16 vCPUs (AMD EPYC), summing to 2.9 min.", "Together these used 1.7 vCPU-hours."]}}